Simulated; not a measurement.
{"formula": "Ti3Nb2", "space_group": "I4/mmm", "property": "magnetic ordering temperature, exchange couplings and magnons", "method": {"name": "r²SCAN linear response, with a classical Monte Carlo", "program": "The DFT code and UppASD 6.0.2"}, "notes": ["These values belong to the calculated collinear order, which may well not be the real one, and another order would have others.", "The spins are turned slightly, with all the electrons free to relax, and the energy is mapped on E = −Σ J e·e over pairs of unit vectors, so a positive J favours parallel spins.", "The model leaves out anisotropy, which can hold a collinear order against a small gain.", "The Curie–Weiss temperature is much rougher than an ordering temperature, and can have the wrong sign where couplings compete.", "A coupling's neighbours are the number of such pairs that an atom of its first site has, on average.", "An element's sites are numbered as they come in the structure."], "caution": "Some of these results are doubtful; see the notes after them.", "structure": {"cell": {"a": 3.334, "c": 15.979}, "sites": [["Ti", "2a", 0, 0, 0], ["Ti", "4e", 0, 0, 0.1964], ["Nb", "4e", 0, 0, 0.3998]], "relaxed_in": "r²SCAN", "starting_structure": "a calculated one from the Alexandria database"}, "values": {"neel_temperature_K": null, "mean_field_temperature_K": null, "curie_weiss_temperature_K": 216, "model_keeps_the_order": false, "magnon_bandwidth_meV": null, "mean_spins_with_what_they_induce_μB": {"Ti1": 1.83, "Ti2": 1.4}, "chief_couplings": [{"pair": "Ti2–Ti2", "distance_Å": 2.92, "neighbours": 2, "spins": "opposed", "J_meV": 38.4}, {"pair": "Ti2–Ti2", "distance_Å": 2.92, "neighbours": 2, "spins": "parallel", "J_meV": 19.6}, {"pair": "Ti2–Ti2", "distance_Å": 3.33, "neighbours": 4, "spins": "opposed", "J_meV": -23.9}, {"pair": "Ti2–Ti2", "distance_Å": 4.72, "neighbours": 2, "spins": "parallel", "J_meV": 12.9}, {"pair": "Ti2–Ti2", "distance_Å": 4.72, "neighbours": 2, "spins": "parallel", "J_meV": 2.1}, {"pair": "Ti1–Ti2", "distance_Å": 3.14, "neighbours": 2, "spins": "opposed", "J_meV": -29.1}, {"pair": "Ti1–Ti2", "distance_Å": 4.58, "neighbours": 8, "spins": "parallel", "J_meV": 7.7}, {"pair": "Ti1–Ti1", "distance_Å": 3.33, "neighbours": 4, "spins": "opposed", "J_meV": -19.1}, {"pair": "Ti1–Ti1", "distance_Å": 4.72, "neighbours": 2, "spins": "parallel", "J_meV": 16.5}, {"pair": "Ti1–Ti1", "distance_Å": 4.72, "neighbours": 2, "spins": "parallel", "J_meV": 11.1}]}, "ground_state": {"method": "r²SCAN", "program": "dft", "energy_above_hull_meV_per_atom": 78, "magnetic_order": "antiferromagnetic"}, "notes_on_the_results": {"notes": ["In this calculation it is a metal.", "All of one atom's couplings add up to: Ti1 +205, Ti2 +130 meV. In such a sum each counts as positive where it favours this order. The model fades them out between 12 and 24 Å, and each sum is of the faded ones, though the chief couplings are given whole. Pairs that the crystal's symmetry relates have different couplings in this order, which no Heisenberg model on a rigid lattice would give. The couplings are therefore averaged, and then add up to: Ti1 +222, Ti2 +174 meV. In the model, parallel spins lie 62 meV per spin above this order, with the structure held.", "Cooled in UppASD, the model ends in a spiral or canted state, 0.30 meV per spin below this order. That gain is 0.3% of the cooled state's energy. In that state the Ti2–Ti2 pairs at 2.92 Å that are opposed in this order have a mean cosine of 0.00, and the Ti2–Ti2 pairs at 2.92 Å that are parallel in this order have a mean cosine of 0.00. That is for the averaged couplings. With those that were calculated, a small turn lowers this order's energy markedly, so a canted state or another order may lie lower.", "In a classical Monte Carlo (UppASD) the cooled state orders at 443 K, against 748 K in mean field. Since that state isn't the collinear order that was calculated, neither of its temperatures is given as a value. Couplings from small turns may not hold so far from the calculated order, so they suggest only that turning some spins would lower it. In one direction its order has next to no stiffness, since its layers or chains are hardly coupled or since couplings cancel, and a lone layer or chain of such spins never quite orders. So the Monte Carlo's figure is only an estimate: the temperature at which the order spreads across the finite sample that was simulated, or across one of its layers. Whether and where the real crystal orders would depend on its anisotropy and on quantum fluctuations, which are left out.", "The response is on a k-mesh of 576 points, with a smearing of 0.1 eV.", "A metal's distant couplings converge slowly. In our test on 142 metals of up to 16 atoms, by the force theorem, a k-mesh 1.5 times as fine, with the couplings faded out by 36 Å, changed the mean-field temperature by a median 1%. It changed those stiffnesses and magnon speeds that we would give as values by a median 3%, and one in ten by over 14%, and it reversed the order's stability against small turns in 9 of the metals.", "The remaining notes are on the crystal's structure and ground state.", "Only some starts reach its moments, and DFT often gives such a metal moments that the real one lacks, so this one's may not be real.", "In its magnetic order, a distortion strains the crystal by up to 0.3%, which is averaged out in the structure that is given."]}, "run_times": {"this_property": ["r²SCAN single point (10 atoms, 120 k-points, spin-polarised, light settings): 9 s on 4 vCPUs (AMD EPYC).", "r²SCAN single point with exchange couplings (10 atoms, 576 k-points, spin-polarised): 28 min on 16 vCPUs (Intel Xeon).", "UppASD, classical Heisenberg Monte Carlo temperature scan with the model's ground state (6 spins and 5,868 couplings per cell, supercells of some thousands of spins): 13 min on 4 vCPUs (AMD EPYC).", "Together these used 8.3 vCPU-hours."]}}